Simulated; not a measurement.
{"formula": "FeHf(SO4)3", "space_group": "Cc", "property": "Bader charges", "method": {"name": "r²SCAN+U (U = 2.5 eV on Fe), with Bader's analysis of the density", "program": "our DFT code", "known_error": "In our tests on over 100 crystals, our DFT code's and VASP's mean charges of an element differed by 0.01 e in the median, and by about 0.3 e at most, in perchlorates, where our DFT code's match a calculation with all the electrons."}, "notes": ["A Bader charge is not an oxidation state: in a salt it's usually smaller, and in an alloy it also counts how the atoms share the space.", "Our own script averages the atoms' charges, and gives any maximum of the density on a bond between two like atoms of a non-metal or metalloid to those atoms.", "The values leave out spin–orbit coupling.", "The remaining notes are on the crystal's structure and ground state.", "In our tests on oxides, the gap in r²SCAN with a U missed measured ones by 0.5 eV on average, and was about as often too wide as too narrow.", "r²SCAN+U can choose the wrong magnetic order, or give one to a crystal that really has none.", "With a U, an order of the d orbitals can distort a crystal far more than it really does."], "values": {"mean_charges_e": {"Fe": 1.64, "Hf": 2.86, "S": 4.15, "O": -1.41}, "mean_basin_volumes_Å3": {"Fe": 9.4, "Hf": 10.0, "S": 3.5, "O": 16.3}}, "structure": {"cell": {"a": 15.127, "b": 8.747, "c": 9.151, "beta": 124.34}, "sites": [["Fe", "4a", 0, 0.2479, 0], ["Hf", "4a", 0.2153, 0.2493, 0.6226], ["S", "4a", 0.1051, 0.034, 0.805], ["S", "4a", 0.2533, 0.3986, 0.3161], ["S", "4a", 0.461, 0.0982, 0.7974], ["O", "4a", 0.024, 0.0568, 0.1564], ["O", "4a", 0.0599, 0.142, 0.8639], ["O", "4a", 0.06, 0.3222, 0.4435], ["O", "4a", 0.1573, 0.3235, 0.1753], ["O", "4a", 0.1704, 0.1181, 0.7542], ["O", "4a", 0.1842, 0.0687, 0.4541], ["O", "4a", 0.2429, 0.4317, 0.7846], ["O", "4a", 0.2646, 0.3777, 0.4887], ["O", "4a", 0.3479, 0.3454, 0.3284], ["O", "4a", 0.3705, 0.1743, 0.7933], ["O", "4a", 0.4467, 0.1211, 0.6286], ["O", "4a", 0.4652, 0.0621, 0.3382]], "relaxed_in": "r²SCAN+U (U = 2.5 eV on Fe)", "starting_structure": "a guess, made by putting other elements into another crystal's structure, and relaxing or resizing it with learned potentials"}, "ground_state": {"method": "r²SCAN+U", "program": "our DFT code", "energy_above_hull_meV_per_atom": 0, "magnetic_order": "antiferromagnetic"}, "notes_on_the_results": {"notes": ["The basins leave out 10% of the cell, where the density is under 0.001 electrons per bohr³.", "The remaining notes are on the crystal's structure and ground state.", "The crystal's relaxation began in space group R3c with 34 atoms in the primitive cell, and didn't keep that symmetry."]}, "run_times": {"this_property": ["Our DFT code, r²SCAN+U single point with Bader charges (34 atoms, 72 k-points, spin-polarised): 2.6 min on 16 vCPUs (AMD EPYC)."]}}